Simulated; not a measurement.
{"formula": "NbIrZn2", "space_group": "Pmmn", "property": "Bader charges", "method": {"name": "r²SCAN, with Bader's analysis of the density", "program": "our DFT code", "known_error": "In our tests on over 100 crystals, our DFT code's and VASP's mean charges of an element differed by 0.01 e in the median, and by about 0.3 e at most, in perchlorates, where our DFT code's match a calculation with all the electrons."}, "notes": ["A Bader charge is not an oxidation state: in a salt it's usually smaller, and in an alloy it also counts how the atoms share the space.", "Our own script averages the atoms' charges, and gives any maximum of the density on a bond between two like atoms of a non-metal or metalloid to those atoms.", "Electrons between the atoms, as in an electride, count as an atom's unless the density has a maximum there.", "The values leave out spin–orbit coupling."], "structure": {"origin_choice": 2, "cell": {"a": 4.275, "b": 5.445, "c": 5.233}, "sites": [["Nb", "2a", 0.25, 0.25, 0.0785], ["Ir", "2b", 0.25, 0.75, 0.1962], ["Zn", "4e", 0.25, 0.5082, 0.6318]], "relaxed_in": "r²SCAN", "starting_structure": "a calculated one from the Alexandria database"}, "values": {"mean_charges_e": {"Nb": 1.33, "Ir": -1.57, "Zn": 0.12}, "mean_basin_volumes_Å3": {"Nb": 13.7, "Ir": 21.4, "Zn": 12.9}}, "ground_state": {"method": "r²SCAN", "program": "our DFT code", "energy_above_hull_meV_per_atom": 19, "magnetic_order": "none"}, "run_times": {"this_property": ["Our DFT code, r²SCAN single point with Bader charges (8 atoms, 756 k-points): 46 s on 4 vCPUs (Intel Xeon)."]}}